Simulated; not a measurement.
{"formula": "V3OF5", "space_group": "C2/m", "property": "lattice thermal conductivity", "of": {"temperature_K": 300}, "method": {"name": "the phonons' Boltzmann equation with three-phonon, four-phonon and isotope scattering but none by spins, and wave-like tunnelling between branches, on forces from r²SCAN+U", "program": "The DFT code, phono3py 4.13 and FourPhonon 1.3, with our own scripts for the force constants", "known_error": "In our test of r²SCAN near 300 K on 44 crystals that are bonded in three dimensions, it lay typically 13% above single crystals' measured values and 50% above polycrystals', and one in ten was off by a factor of 2. None of those was a metal or a magnet, or held hydrogen."}, "notes": ["The crystal is taken as perfectly ordered, and any mixing of its elements on one kind of site, as in a solid solution, would usually lower the conductivity, and greatly if their masses differ widely.", "The conductivity is a mean over directions, for the perfect lattice as it is at 0 K, whether or not that survives to this temperature.", "The force constants were fitted to the forces in 40 randomly displaced supercells, without the long-range forces of Born charges, for which the crystal's gap in r²SCAN+U is too narrow.", "The strongest bonds set the cubic forces' share, which says little of a loosely held atom.", "The carriers' medians are weighted by the heat that each mode carries, and that of the free path needn't be the product of the other two. These medians follow whichever modes still carry the heat, so more scattering can raise them.", "Branches are counted from the lowest at each wavevector.", "The phonons' mesh has 350 wavevectors, and a listed mode's share of the heat is that of all its equivalent wavevectors together. The modes nearest Γ also stand for the longer waves that the mesh misses, so their shares, and those of the lowest frequencies, depend on the mesh.", "Tunnelling between branches is in the conductivity, and is left out of the shares of the heat and of the medians.", "An element's sites are numbered in the order in which the structure lists them.", "The heat capacity and the diffusivity too are the vibrations' alone.", "Wavevectors q are in the reciprocal axes of the conventional cell.", "The remaining notes are on the crystal's structure and ground state.", "In our tests on five chlorides and bromides, the gap in r²SCAN with a U was up to 1.5 eV too narrow. We have tested no fluoride, whose gap may be several eV too narrow.", "r²SCAN+U can choose the wrong magnetic order, or give one to a crystal that really has none."], "structure": {"cell": {"a": 9.179, "b": 6.804, "c": 7.313, "beta": 110.74}, "sites": [["V", "2a", 0, 0, 0], ["V", "2c", 0, 0, 0.5], ["V", "4i", 0.3153, 0, 0.3382], ["V", "4i", 0.3353, 0, 0.8309], ["O", "4i", 0.0964, 0, 0.2937], ["F", "4g", 0, 0.3013, 0], ["F", "4i", 0.2324, 0, 0.0368], ["F", "4i", 0.4457, 0, 0.6336], ["F", "8j", 0.1681, 0.1999, 0.663]], "relaxed_in": "r²SCAN+U (U = 1 eV on V)", "starting_structure": "a calculated one from the Alexandria database"}, "values": {"conductivity_W_per_m_K": 9.4, "conductivity_by_axis_W_per_m_K": {"a": 11, "b": 8.4, "c": 8.5}, "principal_conductivities_W_per_m_K": [8.4, 8.4, 11], "isotopically_pure_conductivity_W_per_m_K": 9.4, "conductivity_in_100_nm_grains_W_per_m_K": 7.0, "conductivity_by_axis_within_one_100_nm_grain_W_per_m_K": {"a": 7.9, "b": 6.1, "c": 6.4}, "frequency_below_which_heat_is_carried_in_100_nm_grains_cm-1": {"50%": 105, "90%": 226}, "percent_of_heat_by_the_lowest_three_branches_in_100_nm_grains": 51, "lattice_thermal_diffusivity_mm2_per_s": 3.3, "isochoric_heat_capacity_MJ_per_m3_K": 2.88, "heat_carriers": {"median_free_path_nm": 24, "median_speed_km_per_s": 3.1, "median_lifetime_ps": 6.7, "percent_of_heat_capacity_that_carries_half_the_heat": 1.9}, "frequency_below_which_heat_is_carried_cm-1": {"50%": 86, "90%": 208}, "percent_of_heat_by_frequency_cm-1": {"0 to 50": 19, "50 to 100": 38, "100 to 150": 21, "150 to 200": 10, "200 to 250": 6, "250 to 300": 3, "over 300": 3}, "percent_of_heat_by_branch": {"1": 27, "2": 23, "3": 11, "4": 7, "5": 4, "6": 2, "7 to 54": 25}, "modes_that_carry_the_most_heat": [{"branch": 3, "at": "q = (1/5, 0, 0)", "equivalent_wavevectors": 2, "frequency_cm-1": 56, "speed_km_per_s": 6.9, "lifetime_ps": 20, "percent_of_heat": 2.0}, {"branch": 2, "at": "q = (1/5, 0, 0)", "equivalent_wavevectors": 2, "frequency_cm-1": 31, "speed_km_per_s": 4.6, "lifetime_ps": 41, "percent_of_heat": 1.8}, {"branch": 1, "at": "q = (1/5, 1/7, 0)", "equivalent_wavevectors": 4, "frequency_cm-1": 32, "speed_km_per_s": 3.4, "lifetime_ps": 44, "percent_of_heat": 1.8}, {"branch": 2, "at": "q = (1/5, 1/7, −1/5)", "equivalent_wavevectors": 4, "frequency_cm-1": 53, "speed_km_per_s": 6.3, "lifetime_ps": 11, "percent_of_heat": 1.7}, {"branch": 2, "at": "q = (0, 1/7, 0)", "equivalent_wavevectors": 2, "frequency_cm-1": 23, "speed_km_per_s": 3.3, "lifetime_ps": 75, "percent_of_heat": 1.6}, {"branch": 3, "at": "q = (0, 1/7, 0)", "equivalent_wavevectors": 2, "frequency_cm-1": 52, "speed_km_per_s": 7.2, "lifetime_ps": 16, "percent_of_heat": 1.5}, {"branch": 1, "at": "q = (0, 1/7, 1/5)", "equivalent_wavevectors": 4, "frequency_cm-1": 38, "speed_km_per_s": 3.1, "lifetime_ps": 38, "percent_of_heat": 1.5}, {"branch": 1, "at": "q = (0, 0, 1/5)", "equivalent_wavevectors": 2, "frequency_cm-1": 28, "speed_km_per_s": 3.2, "lifetime_ps": 49, "percent_of_heat": 1.3}], "heat_capacity_weighted_anharmonic_linewidth_percent_of_frequency": 1.5, "cubic_forces_at_classical_thermal_displacements_percent_of_harmonic": 19, "four_phonon_percent_of_heat_carrying_phonons_scattering": 9, "tunnelling_percent_of_conductivity": 6}, "ground_state": {"method": "r²SCAN+U", "program": "dft", "energy_above_hull_meV_per_atom": 31, "magnetic_order": "antiferromagnetic"}, "notes_on_the_results": {"notes": ["The direction of the lowest principal value lies along b.", "The forces are those of the antiferromagnetic state that was calculated, at 0 K. Its spins or orbitals then have less symmetry than the crystal, so the fit averages the force constants over their domains, and misses the harmonic forces by 2.4%. Heat that the spins carry is left out, and so is their scattering of phonons. That scattering would lower the lattice's part, above all where the spins are disordered. In our test at 300 K, MnF₂, MnO and MnTe, and NiO and Fe₂O₃ with a U, came out at 0.7 to 1.4 times their measured conductivities, but Cr₂O₃ at 3.4 times.", "The conductivity would be 10% higher without four-phonon scattering, and 1% lower in the relaxation-time approximation.", "Our own correction for the longest sound waves, which phono3py's mesh samples poorly, gives 10% of the conductivity.", "The grains' walls are taken to scatter every phonon. The conductivity in grains includes 0.60 W/(m K) of tunnelling, which was calculated again with the walls' scattering added to the modes' widths. The values by axis within one grain include tunnelling.", "Tunnelling isn't calculated again for the mean values without four-phonon scattering and with one isotope of each element, but is held at 0.59 W/(m K).", "By the fitted force constants, the lowest optical mode at Γ is 63 cm⁻¹, with 96% of its kinetic energy on F (30% on F2 and 26% on F4); and the lowest mode of the waves that double the cell, at q = (0, 0, 1/2), is 65 cm⁻¹, moving the atoms mostly along b, with 58% of its kinetic energy on V (31% on V4 and 17% on V1) and 39% on F (16% on F2 and 12% on F1). A mode can be low because its atoms are heavy, so these shares needn't show which atom is held most loosely.", "A separate calculation of its harmonic spectrum, by frozen waves, found no imaginary mode at its own wavevectors."]}, "run_times": {"this_property": ["Drawing of randomly displaced supercells: 3 s on 4 vCPUs (AMD EPYC).", "r²SCAN+U single point, 42 runs (spin-polarised): from 4.3 min (108 atoms, 24 k-points) to 14 min (180 atoms, 16 k-points) on 16 vCPUs (AMD EPYC), summing to 5.9 h.", "r²SCAN+U single point, 2 runs (180 atoms, 30 k-points, spin-polarised): 12 min each on 32 vCPUs (AMD EPYC).", "phono3py and FourPhonon, phonon Boltzmann transport with three-phonon scattering and randomly sampled four-phonon processes, after a fit of force constants to given forces (18 atoms, 350 three-phonon q-points): 5.2 min on 16 vCPUs (AMD EPYC).", "Together these used 109 vCPU-hours."]}}